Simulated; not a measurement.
{"formula": "Sb2Te3", "space_group": "R-3m", "property": "an insulator's quasiparticle gap, as photoemission measures it", "method": {"name": "G₀W₀, starting from the crystal as relaxed in r²SCAN+rVV10", "program": "dft", "settings": {"start": "r²SCAN"}, "as_run": ["G₀W₀ from r²SCAN, by the DFT code, on the structure that r²SCAN+rVV10 relaxed in the DFT code, with the screening's full dependence on frequency and without spin–orbit coupling or phonons."], "by_quantity": ["band gap, least direct gap: G₀W₀ from r²SCAN"], "in_general": "One step of many-body perturbation theory corrects a starting functional's band edges for screened exchange and correlation. Excitons, phonons and spin–orbit coupling, which usually lower absorption edges, are left out. Started from r²SCAN it averaged 0.1 eV above 24 simple solids' measured gaps, and started from HSE06 0.3, scattering by 0.2. From r²SCAN, shallow filled d levels left gaps too narrow, by 1.4 eV in CuCl and 0.5 in ZnO, probably partly because our basis is incomplete. The DFT code calculates the quasiparticle levels. Our own scripts extrapolate them in plane waves and k-points, interpolate the corrections onto the crystal's denser bands, and for heavy atoms may estimate spin–orbit coupling from its effect in r²SCAN."}, "notes": ["G₀W₀ from r²SCAN, by the DFT code, on the structure that r²SCAN+rVV10 relaxed in the DFT code, with the screening's full dependence on frequency and without spin–orbit coupling or phonons."], "caution": "Some of these results are doubtful; see the notes after them.", "structure": {"cell": {"a": 4.284, "c": 31}, "sites": [["Sb", "6c", 0, 0, 0.3971], ["Te", "3a", 0, 0, 0], ["Te", "6c", 0, 0, 0.2148]], "relaxed_in": "r²SCAN+rVV10", "starting_structure": "a measured one from the Crystallography Open Database"}, "values": {"band_gap_by_G₀W₀_from_r²SCAN_in_eV": 0.45, "least_direct_gap_by_G₀W₀_from_r²SCAN_in_eV": 0.45, "excess_of_the_least_direct_gap_over_the_band_gap_by_G₀W₀_from_r²SCAN_in_eV": 0}, "notes_on_the_results": {"notes": ["Band gap by G₀W₀: 0.45 eV, direct, at Γ. Other k-points, in another valley or along a flat band, lie so near an edge in energy that whether the gap is direct is too close to tell. Taken at face value, the conduction band is 0.05 eV higher at a point near k = (0, 0.09, 1.19) than at Γ. Here k is in the reciprocal axes of the conventional cell.", "In r²SCAN without rVV10, G₀W₀'s two edge states lie 0.31 eV apart. With bare exact exchange in place of r²SCAN's exchange and correlation they would lie 3.4 eV apart, so screening takes back 2.9 eV. The quasiparticles' weights Z are 0.75 at the top and 0.76 at the bottom.", "Convergence: 100 k-points, with the screening and the empty bands cut off at 100 eV, give an unconverged 0.36 eV. Extrapolating the mesh, from 50 and 100 points, changes that by +0.01 eV. Extrapolating the basis, by runs with harder PAW files and cutoffs of up to 260 eV on a coarser mesh, and by a remainder that is fitted to higher cutoffs in small cells, changes it by +0.08 eV. The numerical error is about ±0.06 eV, mostly from the basis.", "Spin–orbit coupling on Sb and Te can narrow the gap by tenths of an eV or more where their p or d states form a band edge, above all a degenerate one. It leaves r²SCAN with a least direct gap of 0.11 eV, too narrow to rule out an inversion of the bands, so its effect isn't estimated."], "on_the_method": {"caveats": ["Spin–orbit coupling on Sb and Te can narrow the gap by tenths of an eV or more where their p or d states form a band edge, above all a degenerate one. It leaves r²SCAN with a least direct gap of 0.11 eV, too narrow to rule out an inversion of the bands, so its effect isn't estimated.", "The numerical error is about ±0.06 eV, mostly from the basis."], "uncertainty_of_the_calculation": {"band gap": "0.06 eV"}}}, "run_times": {"this_calculation": ["G₀W₀@r²SCAN quasiparticle energies with their ground state, 5 runs (5 atoms): from 12 s (4 k-points, 412 bands, 100 eV screening cutoff) to 3.9 min (4 k-points, 1,608 bands, 260 eV screening cutoff) on 4 vCPUs (Intel Xeon), summing to 8.3 min.", "G₀W₀@r²SCAN quasiparticle energies with their ground state (5 atoms, 100 k-points, 412 bands, 100 eV screening cutoff): 3.4 min on 16 vCPUs (Intel Xeon).", "r²SCAN+rVV10 single point with band energies (5 atoms, 169 k-points, bands at 16 k-points): 8 s on 4 vCPUs (Intel Xeon).", "r²SCAN single point, 2 runs (5 atoms): 2 s (64 k-points) and 6 s (338 k-points) on 4 vCPUs (Intel Xeon).", "r²SCAN single point with band energies, 6 runs (5 atoms): from 4 s (169 k-points, bands at 2 k-points) to 12 s (169 k-points, bands at 88 k-points) on 4 vCPUs (Intel Xeon), summing to 39 s.", "r²SCAN+SOC single point with band energies (5 atoms, 100 k-points, with a search for the band edges over many further k-points): 53 s on 16 vCPUs (Intel Xeon).", "r²SCAN+SOC single point with band energies (5 atoms, 100 k-points, bands at 9 k-points): 23 s on 4 vCPUs (Intel Xeon).", "Together these used 1.8 vCPU-hours."]}}